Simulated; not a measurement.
{"formula": "GdBiF6", "space_group": "Amm2", "property": "orbital make-up of the electronic states", "method": {"name": "r²SCAN, with Löwdin's projections of the states", "program": "our DFT code", "known_error": "In our tests on 61 crystals, our DFT code and VASP agreed within 0.05 eV on a centre and 1 point on a share nine times in ten, but another choice of orbitals often changes a share by 10 to 60% of itself, and typically moves a centre by 0.1 eV, or by 0.3 for an early metal's d and 0.7 for a metal's p."}, "notes": ["Our DFT code projects the states on free atoms' orbitals, made orthogonal by Löwdin's method, and our own script averages over energy, so counts and shares are approximate.", "A shell's centre is the mean energy of the middle 80% of its filled states, over all its element's atoms, and its marks are the means around their 10% and 90% points. Its count includes its share of the bonds, so a formally empty shell has one too.", "What a shell has below the lowest energy that is counted, as in the 2s bands of N, O and F, is left out, so its count can be short.", "r²SCAN puts Gd's filled 4f states about 3 eV too high, and its empty ones too low.", "Energies are from the valence-band top, and states are counted down to −12 eV, or −17 for Bi 6s. A shell may have gaps between its marks, so its centre is a mean and needn't be a level. Weight in a distant band can pull a mark far out, and the centre too.", "The shares of the highest filled and the lowest empty state are means over any states that are degenerate with them. Those within 0.3 eV can differ, since a flatter band nearby can outweigh that state.", "The rest of the states lies in shells that aren't named, such as most elements' outer s, or in no orbital, as between the atoms. Most metals' empty p shells aren't projected on, so their neighbours' counts and shares take in part of that weight.", "The d shell of Gd is wide enough to take in part of the neighbours' states, so its weight in the filled states can be too high.", "These states are calculated without spin–orbit coupling, which would split Bi 6p and Gd 4f.", "The remaining notes are on the crystal's structure and ground state.", "Without spin–orbit coupling, the gap in r²SCAN of a compound of Pb, Bi or Po can be far wider than the real one, as it is in PbTe and Bi₂Te₃.", "With spin–orbit coupling a gap in r²SCAN is usually too narrow, so it needn't be nearer the real one than the gap without.", "r²SCAN can choose the wrong magnetic order, or give one to a crystal that really has none."], "caution": "The crystal's structure or ground state is in some doubt; see the notes after the results.", "structure": {"cell": {"a": 7.125, "b": 3.736, "c": 7.821}, "sites": [["Gd", "2a", 0, 0, 0], ["Bi", "2b", 0.5, 0, 0.5054], ["F", "2a", 0, 0, 0.2988], ["F", "2b", 0.5, 0, 0.215], ["F", "4c", 0.1765, 0, 0.5939], ["F", "4c", 0.3157, 0, 0.9122]], "relaxed_in": "r²SCAN", "starting_structure": "a calculated one, made by putting other elements into a structure from the Materials Project or the Crystallography Open Database and relaxing it with the learned potential PET-OMat"}, "values": {"filled_shells": {"Gd 5d": {"electrons_per_atom": 0.9, "centre_eV": -3.11, "lower_mark_eV": -4.3, "upper_mark_eV": -1.7}, "Gd 4f": {"electrons_per_atom": 7.0, "centre_eV": -1.72, "lower_mark_eV": -2.4, "upper_mark_eV": -1.2}, "Bi 6s": {"electrons_per_atom": 1.9, "centre_eV": -6.82, "lower_mark_eV": -8.9, "upper_mark_eV": -0.3}, "Bi 6p": {"electrons_per_atom": 0.9, "centre_eV": -3.92, "lower_mark_eV": -4.6, "upper_mark_eV": -2.4}, "F 2p": {"electrons_per_atom": 5.6, "centre_eV": -2.38, "lower_mark_eV": -4.1, "upper_mark_eV": -1.1}}, "shares_within_0.3_eV_of_the_valence_band_top_percent": {"F 2p": 73, "Bi 6s": 24, "Gd 4f": 1, "Bi 6p": 1, "the rest": 1}, "shares_within_0.3_eV_of_the_conduction_band_bottom_percent": {"Gd 4f": 98, "Bi 6p": 1, "F 2p": 1}, "shares_of_the_highest_filled_state_percent": {"F 2p": 73, "Bi 6s": 25, "Gd 4f": 1, "the rest": 1}, "shares_of_the_lowest_empty_state_percent": {"Gd 4f": 65, "Bi 6p": 26, "F 2p": 3, "the rest": 5}, "other_spins_edge_below_the_valence_band_top_eV": 0.03, "other_spins_edge_above_the_conduction_band_bottom_eV": 0.09, "top_and_bottom_have_opposite_spins": true}, "ground_state": {"method": "r²SCAN", "program": "our DFT code", "energy_above_hull_meV_per_atom": 22, "magnetic_order": "ferromagnetic", "kind_of_order_is_decided_in_this_method": false}, "notes_on_the_results": {"notes": ["The remaining notes are on the crystal's structure and ground state.", "The magnetic order is undecided, since the lowest states are too close to rank with confidence."]}, "run_times": {"this_property": ["Our DFT code, r²SCAN single point with density of states (8 atoms, 256 k-points, 2,312-point k-mesh for the density of states, spin-polarised): 60 s on 16 vCPUs (Intel Xeon)."]}}